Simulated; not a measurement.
{"film": "borophosphosilicate glass with three B and two P to 14 Si", "gas": "Kr", "method": "Plane-wave PAW DFT in VASP 6.6.1, at Γ, in fixed periodic cells with one neutral molecule or atom of the gas. The learned potential PET-MAD-S 1.6, with D3, proposed the sites and paths, and chose the optimiser's steps. Any structure here was then relaxed on r²SCAN+rVV10's own forces, with a cutoff of 400 eV and VASP's standard PAW datasets for most non-metals. Those settings also gave the vibrations, and leave multiple bonds such as N₂'s about 1% too long. Energies are single points at those structures, with more accurate datasets and a cutoff of 600 eV, in r²SCAN+rVV10, rev-vdW-DF2, PBE0-D3(BJ) and r²SCAN. The last lacks long-range dispersion, and any of them may prefer another site or path than the first's. Spin is assumed to be absent. Energies have no zero-point or thermal term, unless they say so.", "cells": "The film is modelled by 5 periodic cells, with no surface, which were chosen from 12 for a low energy and a wide gap. Each was built from chosen groups, with no dangling bond, by Wooten, Winer and Weaire's bond switching on our own rough springs, at a chosen 2.18 g/cm³, so its chemistry is assumed, and a deposited film has more defects. The learned potential PET-MAD-S 1.6 then relaxed each, with or without a brief anneal, and kept whichever of 40 or more local disturbances lowered it, and r²SCAN+rVV10 relaxed it to zero stress. This case tried 5 of them, with their atoms relaxed again in VASP.", "check_against_measurements": "This case has no verdict of its own. r²SCAN+rVV10's medians, with zero-point energy, were compared with measurements by marks that were set beforehand. For He, Ne, H₂, O₂, Ar and N₂ in plain, melt-quenched amorphous SiO₂ they're 0.07 eV from silica glass's heats of solution on average, and five bind too strongly. That passes the mark of 0.1 eV, but is 64% of their mean size, so it shows little more than that they're small. SiO₂ of ordinary density that was built by bond switching does the same.", "known_errors": "These are in r²SCAN+rVV10, with percentages of the values' mean size. A case's cells scatter by 0.12 eV (33%) on average, as a standard deviation, so a median of five is itself rough. In cells of 22 films, nearly all of light elements, eight k-points, relaxing at the final settings, or single points in a second code (our DFT code) each moved the value by at most 0.006 eV (under 2%) on average, as did eight copies of the cell with one molecule, in the learned potential. A harder search from another seed found a site more than 0.05 eV lower in 1 of 30 cells, by 0.38 eV (57% of that one).", "film_alone": {"atoms_in_a_cell": {"Si": 28, "B": 6, "P": 4, "O": 75}, "density_g_per_cm3": 2.26, "median_gap_at_Γ_eV": {"r²SCAN+rVV10": 5.76, "rev-vdW-DF2": 5.02, "PBE0-D3(BJ)": 7.77, "r²SCAN": 5.89}}, "definitions": "A cell's energy of solution is that of moving one molecule or atom from the vacuum to the lowest site found in that cell, and is negative where it binds. The gas has to stay whole, with no new covalent bond, though it may bind to a metal's ion, and H₂O, NH₃, HF and H₂ to any cation. The potential relaxed it from dozens of starts in each cell, and r²SCAN+rVV10 from the lowest few of those. A real film also has rare sites that cells so small lack, which could hold the first of a gas more tightly. The gas's vibrations are harmonic, with the film held. One whose force constant is negative or under 0.05 eV/Å² is listed as soft, and is raised to that wherever it's used. The film's strain energy is that of its atoms as they stand, with the gas taken away, minus the relaxed film's. Two of the film's atoms count as bonded up to 0.33 Å beyond their covalent radii's sum, but not a metal to a metal, Si or Ge, nor two cations that only share an edge. A bond is listed as broken or made only if their distance also changes by more than 0.5 Å.", "cells_with_a_value": 5, "median_energy_of_solution_eV": {"r²SCAN+rVV10": -0.23, "rev-vdW-DF2": -0.16, "PBE0-D3(BJ)": -0.19, "r²SCAN": 0.02}, "methods_with_dispersion_agree": {"on_the_sign": true, "spread_eV": 0.07, "as_a_percent_of_r²SCAN+rVV10's": 30}, "r²SCAN+rVV10's_median_with_the_gas's_zero-point_energy_eV": -0.22, "by_cell": {"cell 1": {"energy_above_the_free_gas_eV": {"r²SCAN+rVV10": -0.15, "rev-vdW-DF2": -0.12, "PBE0-D3(BJ)": -0.12, "r²SCAN": 0.12}, "r²SCAN+rVV10": {"zero-point_energy_above_the_free_gas's_eV": 0.01, "gas's_wavenumbers_per_cm": [50, 70, 80], "nearest_contacts_Å": "Kr···O 3.12, Kr···O 3.23, Kr···O 3.24, Kr···O 3.25, Kr···O 3.26, Kr···O 3.30", "gas's_Bader_charge": 0.02, "from_its_centre_to_the_untouched_film's_nearest_atom_Å": 2.9, "film's_largest_move_Å": "O 1.08", "film's_strain_energy_eV": 0.08, "part_of_that_which_stays_once_the_film_is_relaxed_without_the_gas_eV": 0.04, "film's_bonds_changed": "none", "film's_atoms_within_4_Å_of_that_centre": "O 1.87 -2.46 -0.41; O 2.12 2.25 0.93; O -0.78 0.98 2.99; O -3.25 0.12 -0.08; O -2.07 -0.56 -2.45; O 1.53 2.49 -1.52; O -0.35 -3.44 0.00; O 1.78 0.62 3.02; O 0.33 -2.88 -2.24; P 0.88 -3.54 -0.95; P 1.99 3.18 -0.33; Si 0.41 0.24 3.79; O 3.69 -0.52 -0.95; Si -3.46 -0.36 -1.64; O -0.08 0.53 -3.82; P -3.60 0.11 1.44; O -3.06 -1.00 2.23; O -3.12 1.52 1.97"}}, "cell 2": {"energy_above_the_free_gas_eV": {"r²SCAN+rVV10": -0.27, "rev-vdW-DF2": -0.26, "PBE0-D3(BJ)": -0.25, "r²SCAN": -0.02}, "r²SCAN+rVV10": {"zero-point_energy_above_the_free_gas's_eV": 0.01, "gas's_wavenumbers_per_cm": [20, 30, 80], "nearest_contacts_Å": "Kr···O 3.18, Kr···O 3.31, Kr···O 3.39, Kr···O 3.39, Kr···O 3.46, Kr···B 3.52", "gas's_Bader_charge": 0.02, "from_its_centre_to_the_untouched_film's_nearest_atom_Å": 3.06, "film's_largest_move_Å": "O 0.13", "film's_strain_energy_eV": 0.01, "film's_bonds_changed": "none", "film's_atoms_within_4_Å_of_that_centre": "O -0.40 -2.06 2.39; O 0.34 1.86 -2.71; O -0.67 3.25 -0.68; O 2.92 -1.38 1.03; O -0.06 -1.03 -3.30; B 1.67 1.97 -2.38; O -2.35 0.30 -2.75; O -0.27 3.11 1.90; B 0.22 -1.43 3.41; Si -0.67 3.07 -2.27; O 1.57 -1.28 3.34; O 2.60 1.06 -2.79; Si -1.54 -3.08 1.98"}}, "cell 3": {"energy_above_the_free_gas_eV": {"r²SCAN+rVV10": -0.23, "rev-vdW-DF2": -0.16, "PBE0-D3(BJ)": -0.19, "r²SCAN": 0.05}, "r²SCAN+rVV10": {"zero-point_energy_above_the_free_gas's_eV": 0.01, "gas's_wavenumbers_per_cm": [40, 50, 80], "nearest_contacts_Å": "Kr···O 3.15, Kr···O 3.18, Kr···O 3.20, Kr···O 3.34, Kr···O 3.39, Kr···O 3.43", "gas's_Bader_charge": 0.02, "from_its_centre_to_the_untouched_film's_nearest_atom_Å": 3.02, "film's_largest_move_Å": "O 0.14", "film's_strain_energy_eV": 0.02, "film's_bonds_changed": "none", "film's_atoms_within_4_Å_of_that_centre": "O 1.62 -2.70 -0.04; O -2.10 0.37 2.35; O -1.96 1.97 -1.59; O 2.23 1.17 -2.19; O 2.67 1.10 1.78; O 0.31 -2.70 -2.09; O -1.65 2.78 1.37; P 1.80 -2.66 -1.61; O 0.64 2.53 2.60; Si -2.79 1.70 1.74; O 2.62 -1.57 -2.10; O 0.38 0.24 -3.80; O -3.60 1.37 0.38; O 3.88 0.43 -0.13; Si 1.24 1.54 -3.40; O 0.24 2.70 -2.87"}}, "cell 4": {"energy_above_the_free_gas_eV": {"r²SCAN+rVV10": -0.23, "rev-vdW-DF2": -0.16, "PBE0-D3(BJ)": -0.19, "r²SCAN": 0.02}, "r²SCAN+rVV10": {"zero-point_energy_above_the_free_gas's_eV": 0.01, "gas's_wavenumbers_per_cm": [30, 50, 80], "nearest_contacts_Å": "Kr···O 3.12, Kr···O 3.22, Kr···O 3.29, Kr···O 3.39, Kr···O 3.43, Kr···O 3.55", "gas's_Bader_charge": 0.02, "from_its_centre_to_the_untouched_film's_nearest_atom_Å": 2.98, "film's_largest_move_Å": "O 0.15", "film's_strain_energy_eV": 0.02, "film's_bonds_changed": "none", "film's_atoms_within_4_Å_of_that_centre": "O -0.01 2.07 -2.33; O 1.68 -1.47 2.31; O -1.12 -3.01 -0.73; O -1.19 1.77 2.64; O -0.58 -0.76 3.29; O 2.42 1.37 -2.20; O -1.94 -2.60 1.66; P 1.50 2.49 -2.24; O -2.59 1.64 -2.12; O -3.20 -1.43 -1.29; B -1.75 2.74 1.86; P -1.23 -3.48 0.74; Si -1.68 0.40 3.38; O 1.54 3.45 -1.01; O 0.29 -3.79 1.04; Si -2.30 -2.64 -1.81; Si 0.67 -1.72 3.52"}}, "cell 5": {"energy_above_the_free_gas_eV": {"r²SCAN+rVV10": -0.25, "rev-vdW-DF2": -0.18, "PBE0-D3(BJ)": -0.2, "r²SCAN": 0.02}, "r²SCAN+rVV10": {"zero-point_energy_above_the_free_gas's_eV": 0.01, "gas's_wavenumbers_per_cm": [40, 50, 80], "nearest_contacts_Å": "Kr···O 3.23, Kr···O 3.27, Kr···O 3.31, Kr···O 3.35, Kr···O 3.37, Kr···O 3.41", "gas's_Bader_charge": 0.02, "from_its_centre_to_the_untouched_film's_nearest_atom_Å": 3.09, "film's_largest_move_Å": "O 0.13", "film's_strain_energy_eV": 0.01, "film's_bonds_changed": "none", "film's_atoms_within_4_Å_of_that_centre": "O 1.83 1.63 -2.09; O -0.36 -1.11 3.06; O -2.37 -2.24 0.59; O 2.59 -2.08 0.44; O -2.27 0.59 2.41; O -3.34 -0.35 -0.61; O 3.21 -0.07 -1.17; B 2.54 0.48 -2.25; O -0.28 3.10 -1.54; O 0.47 3.35 0.96; O -2.06 -2.09 -1.98; P -2.93 -1.85 -0.84; Si 0.54 2.38 -2.72; O 1.06 2.15 2.84; O -0.44 1.33 -3.46; Si 3.44 -1.66 -0.90; Si -1.48 -0.08 3.65; B -2.69 1.87 2.19"}}}, "run_times": ["r²SCAN+rVV10 relaxation and vibrations of the free gas, in VASP (1 atoms): 47 s on 16 vCPUs (AMD EPYC).", "single points in r²SCAN+rVV10, then rev-vdW-DF2, then r²SCAN, then PBE0-D3(BJ), in VASP, 18 runs (1 to 114 atoms): 177 to 2,023 s each on 16 vCPUs (AMD EPYC, Intel Xeon).", "r²SCAN+rVV10 relaxation of the film alone, in VASP, 12 runs (113 atoms): 282 to 1,216 s each on 16 vCPUs (AMD EPYC, Intel Xeon).", "the search for sites and paths with the learned potential PET-MAD-S 1.6, 5 runs (114 atoms): 1,300 to 2,674 s each on 16 vCPUs (AMD EPYC, Intel Xeon).", "r²SCAN+rVV10 relaxation of the gas at a site, in VASP, 15 runs (114 atoms): 169 to 513 s each on 16 vCPUs (AMD EPYC, Intel Xeon).", "r²SCAN+rVV10 search for the saddle at a top, in VASP, 24 runs (114 atoms): 293 to 2,302 s each on 16 vCPUs (AMD EPYC, Intel Xeon).", "r²SCAN+rVV10 second search for a saddle, with the electrons converged to 1e-7 eV, in VASP (114 atoms): 1,167 s on 16 vCPUs (AMD EPYC).", "r²SCAN+rVV10 relaxations from both sides of the highest top, in VASP, 5 runs (114 atoms): 1,103 to 1,906 s each on 16 vCPUs (AMD EPYC, Intel Xeon).", "single points in r²SCAN+rVV10, in VASP, 10 runs (113 atoms): 269 to 529 s each on 16 vCPUs (AMD EPYC, Intel Xeon).", "r²SCAN+rVV10 vibrations of the gas in the held film, in VASP, 10 runs (114 atoms): 452 to 836 s each on 16 vCPUs (AMD EPYC, Intel Xeon)."]}